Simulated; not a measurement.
{"formula": "HgCdS2", "space_group": "Pmn2_1", "property": "point defect", "of": {"defect": "Cd on Hg's site"}, "method": {"name": "HSE06 supercell at one k-point, with the atoms held where r²SCAN+rVV10 left them after a search in PBEsol, and corrected for its size", "program": "VASP 6.6.1, with our DFT code for the band gap and the permittivities, and pydefect 0.10.1 for the correction", "known_error": "This sort of defect wasn't checked systematically, but donors' levels deeper than 0.1 eV were 0.3 eV from measured ones on average, and anion vacancies' 0.5 eV."}, "notes": ["Charges from +2 to −2 were calculated, in a supercell of 48 atoms whose images lie 9.9 Å apart. There, at one mean-value k-point, away from Γ, VASP relaxed 15 defect structures with PBEsol, and then, with r²SCAN+rVV10, the best at each charge that the defect held. A relaxation stops, often at its first step in the second functional, once it is predicted to gain under 4 meV more in the first or 8 meV in the second, and that gain is counted. One that runs out of steps may have up to 50 meV left. The size correction (after Kumagai and Oba) uses a static permittivity of 12.4 to 14.1 by axis.", "An electron that might trap itself beside it wasn't sought. Only the nearest neighbours are listed, so longer bonds may be left out.", "The remaining notes are on the crystal's structure and ground state.", "Without spin–orbit coupling, a narrow gap in r²SCAN+rVV10 of a compound of Sb, Te, Hg or Tl can be too wide as well as too narrow."], "structure": {"cell": {"a": 4.162, "b": 7.18, "c": 6.78}, "sites": [["Hg", "2a", 0, 0.0849, 0], ["Cd", "2a", 0, 0.4174, 0.4981], ["S", "2a", 0, 0.0846, 0.6222], ["S", "2a", 0, 0.4207, 0.1242]], "relaxed_in": "r²SCAN+rVV10", "starting_structure": "a calculated one from the Alexandria database"}, "values": {"host_band_gap_eV": 1.24, "stable_charges": [0], "transition_levels": []}, "ground_state": {"method": "r²SCAN+rVV10", "program": "our DFT code", "energy_above_hull_meV_per_atom": 25, "magnetic_order": "none"}, "notes_on_the_results": {"notes": ["VASP then ran HSE06 on one of the defect's structures and on the perfect cell, with the atoms held. Those are the states that were stable in r²SCAN or might become so, and the hybrid hasn't tested any other charge. The valence-band top is the perfect cell's highest level, moved by r²SCAN's step from its k-point to the true top, and the gap of 1.2 eV is HSE06's by our DFT code. These values leave out spin–orbit coupling, which narrows the ground state's gap by 0.02 eV.", "The defect is neutral at every Fermi level, with no level found in the gap. No positive state was found to be stable in the gap. No negative state was found to be stable in the gap.", "Counting from the valence-band top, the study from r²SCAN+rVV10's energies, in the same gap, has no level in the gap.", "At a charge of 0, it has 4 S at 2.53 Å, where Hg had 4 S at 2.55 Å."]}, "run_times": {"this_property": ["Our DFT code, r²SCAN single point, 2 runs (8 atoms): 9 s (54 k-points) and 19 s (180 k-points) on 4 vCPUs (AMD EPYC).", "Our DFT code, r²SCAN single point with band energies (8 atoms, 128 k-points, bands at 142 k-points): 17 s on 16 vCPUs (AMD EPYC).", "Our DFT code, r²SCAN single point with band energies, 2 runs (8 atoms, bands at 4 k-points): 15 s (108 k-points) and 17 s (128 k-points) on 4 vCPUs (AMD EPYC).", "Our DFT code, HSE06 single point (8 atoms, 108 k-points): 58 s on 16 vCPUs (AMD EPYC).", "Our DFT code, r²SCAN DFPT Γ-point phonons, permittivity and Born charges with their ground state (8 atoms, 180 k-points, further k-points of its own for the field's response): 65 s on 16 vCPUs (AMD EPYC).", "pydefect, finite-size charge corrections, 14 runs: 1 to 2 s each on 4 vCPUs (AMD EPYC), summing to 26 s.", "Its runs, timed or not, include those on the perfect crystal, and the semilocal search for the defect's structures."]}}